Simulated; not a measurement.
{"material": "Zr₃Au on Si(110)", "family": "metallic compounds on silicon and germanium", "design": {"semiconductor": "Si", "face": "(110)", "contact": "Zr3Au"}, "name": "Zr₃Au on Si(110)", "semiconductor": "Si", "semiconductor_face": "(110)", "contact": "Zr3Au", "contact_structure": "relaxed from COD 1510331", "contact_space_group": "Pm-3n", "spin": "none, so any magnetic order is left out", "terminating_element": null, "segregated_element": null, "method": "Periodic cells of alternating semiconductor and contact, each with two interfaces and its own orientation of the contact, which takes the strain. The learned potential PET-MAD chose each cell's endings and arrangement. Our DFT code then relaxed all but the semiconductor's middle in r²SCAN (PAW, 480 eV). A barrier joins r²SCAN's Fermi level to the bulk's HSE06 band edges through the electrostatic potential in that middle, with spin–orbit coupling in the valence edge. It and the interface energy are means of the cell's two interfaces. The interface energy is against the bulk semiconductor and the strained contact, whose strain energy is the learned potential's, at the chemical potentials given, which are in the middle of any range that is left free, and against the pure element for any added atoms. That with no reservoir has each cell at the potentials that favour it least, of those that the two crystals allow. A relaxation has settled once its forces are under 0.12 eV/Å and the next step promises under 0.03 eV, or once they are under 0.35 eV/Å and two steps have gained under 0.03 eV.", "check_against_measurements": {"summary": "This method failed its comparison with measurements on such contacts. Against published barriers of 12 compound contacts on Si and Ge, half of them sputtered nitrides and most with one reading, it was 0.30 eV off (root mean square). The difference between two contacts was 0.36 eV off, which is worse than the 0.26 eV of predicting none, and had the right sign in only 7 of 18 pairs that differ by 0.2 eV or more. Three of the nitrides, including the worst miss, had an amorphous layer at the interface, which the calculation lacks, but it fails without them too. SiGe and interface energies are unchecked. So these values are this method's, and aren't known to be a real contact's.", "properties": {}}, "notes": ["every interface is clean and at 0 K; the search lets the outer 3 to 4 Å of each crystal mix, which for a reactive metal can take up most or all of the contact, as that may be only 11 Å thick", "the search is short and can miss the lowest arrangement, and the barriers have no image lowering or band bending", "the k-mesh is shifted to leave out the zone's centre, so states at a band's very edge aren't sampled; a negative barrier means that the Fermi level lies in the band, and its size is rough", "VASP supplied the band edges' small steps from the k-mesh to the true extrema, and the spin–orbit shift"], "caution": "Some of these results are doubtful; see the notes after them.", "electron_barrier_eV": 0.31, "hole_barrier_eV": 0.81, "hse06_band_gap_eV": 1.12, "interface_energy_J_per_m2": -0.76, "interface_energy_with_no_reservoir_J_per_m2": -0.66, "values_are": "means over the cells", "cells_without_a_result": 0, "barrier_standard_error_eV": 0.14, "barrier_standard_error_is": "from the 0.14 eV by which such a contact's cells usually scatter", "chemical_potentials_against_the_elements_eV": {"Si": 0.0, "Zr": -0.26, "Au": -0.77}, "cells": [{"contact_face": "(110)", "contact_strains_percent": [-1.2, -1.2], "area_angstrom2": 41.8, "formula": "Au6Si52Zr20", "electron_barrier_eV": 0.31, "hole_barrier_eV": 0.81, "interface_energy_J_per_m2": -0.76, "rough_electron_barriers_at_the_semiconductors_upper_and_lower_faces_from_the_field_in_its_middle_eV": [0.22, 0.4], "depth_of_the_deepest_atom_whose_bonding_differs_from_the_bulks_angstrom": 3.9, "k_mesh": [6, 4, 1], "largest_force_eV_per_angstrom": 0.079, "relaxation_settled": true, "thickest_mixed_layer_angstrom": 3.8, "contact_atoms": 26, "contact_atoms_over_3.6_angstrom_from_the_semiconductors": 8, "structure_from_the_learned_potential": {"lattice_angstrom": [[0.0, 5.44, 0.0], [-7.693, 0.0, 0.0], [0.303, -0.029, 36.235]], "species": ["Zr", "Zr", "Au", "Au", "Zr", "Si", "Zr", "Si", "Zr", "Si", "Si", "Si", "Zr", "Si", "Si", "Si", "Si", "Si", "Si", "Si", "Si", "Si", "Si", "Si", "Si", "Si", "Si", "Si", "Si", "Si", "Si", "Si", "Si", "Si", "Si", "Si", "Si", "Si", "Si", "Si", "Si", "Si", "Si", "Si", "Si", "Si", "Si", "Si", "Si", "Si", "Si", "Si", "Si", "Si", "Si", "Si", "Zr", "Zr", "Si", "Zr", "Si", "Si", "Zr", "Si", "Au", "Au", "Zr", "Zr", "Zr", "Zr", "Zr", "Zr", "Au", "Au", "Zr", "Zr", "Zr", "Zr"], "cartesian_positions_angstrom": [[-7.156, 4.364, -15.195], [-5.252, 1.67, -15.152], [-0.415, 1.57, -14.408], [-4.295, 4.454, -14.264], [-1.319, 4.33, -12.898], [-6.379, 3.008, -12.884], [-3.497, 1.768, -12.73], [-0.974, 1.632, -12.054], [-6.172, 0.285, -11.839], [-3.696, 4.474, -11.799], [-5.098, 2.796, -10.807], [-0.781, 5.419, -10.319], [-7.569, 2.853, -9.962], [-2.486, 1.608, -9.892], [-4.144, 5.368, -9.607], [-6.397, 0.536, -9.04], [-5.75, 2.615, -7.7], [-1.885, 2.786, -7.837], [-7.472, 4.248, -7.652], [-3.853, 4.034, -7.704], [-5.772, 1.345, -5.732], [-1.929, 1.409, -5.856], [-3.843, -0.006, -5.793], [-0.022, 0.045, -5.707], [-3.846, 4.08, -3.846], [0.0, 4.08, -3.846], [-1.923, 2.72, -3.846], [-5.77, 2.72, -3.846], [-1.923, 1.36, -1.923], [-5.77, 1.36, -1.923], [0.0, 0.0, -1.923], [-3.846, 0.0, -1.923], [0.0, 4.08, 0.0], [-3.846, 4.08, 0.0], [-5.77, 2.72, 0.0], [-1.923, 2.72, 0.0], [-5.77, 1.36, 1.923], [-1.923, 1.36, 1.923], [-3.846, 0.0, 1.923], [0.0, 0.0, 1.923], [-3.846, 4.08, 3.846], [0.0, 4.08, 3.846], [-1.923, 2.72, 3.846], [-5.77, 2.72, 3.846], [-1.942, 1.339, 5.755], [-5.756, 1.379, 5.799], [0.012, 0.032, 5.742], [-3.861, -0.005, 5.772], [-7.704, 4.071, 7.59], [-1.912, 2.711, 7.653], [-3.883, 4.136, 7.73], [-5.81, 2.692, 7.774], [-1.244, 1.64, 9.642], [-0.101, 5.06, 9.676], [-4.023, 0.178, 9.799], [-6.176, 1.443, 9.823], [-3.625, 2.884, 10.106], [-0.064, 3.1, 11.622], [-5.028, 4.51, 11.83], [-2.228, 0.23, 11.846], [-7.289, 0.23, 12.452], [-2.549, 2.95, 12.713], [-5.047, 1.732, 12.734], [-6.356, 3.824, 13.857], [-3.924, 4.492, 14.278], [-0.173, 1.695, 14.376], [-1.069, 4.421, 14.842], [-3.052, 1.665, 15.152], [-5.827, 2.949, 16.281], [-5.914, 0.248, 16.061], [-2.947, 4.379, 17.143], [-1.11, 1.642, 17.132], [-3.937, 1.624, 18.136], [-0.149, 4.35, 18.098], [-4.918, 4.364, 19.083], [-6.837, 1.606, 19.04], [-2.082, 2.993, 20.202], [-2.076, 0.257, 20.204]]}, "structure_relaxed_in_r2scan": {"lattice_angstrom": [[0.0, 5.44, 0.0], [-7.693, 0.0, 0.0], [0.349, -0.024, 36.241]], "species": ["Zr", "Zr", "Au", "Au", "Zr", "Si", "Zr", "Si", "Zr", "Si", "Si", "Si", "Zr", "Si", "Si", "Si", "Si", "Si", "Si", "Si", "Si", "Si", "Si", "Si", "Si", "Si", "Si", "Si", "Si", "Si", "Si", "Si", "Si", "Si", "Si", "Si", "Si", "Si", "Si", "Si", "Si", "Si", "Si", "Si", "Si", "Si", "Si", "Si", "Si", "Si", "Si", "Si", "Si", "Si", "Si", "Si", "Zr", "Zr", "Si", "Zr", "Si", "Si", "Zr", "Si", "Au", "Au", "Zr", "Zr", "Zr", "Zr", "Zr", "Zr", "Au", "Au", "Zr", "Zr", "Zr", "Zr"], "cartesian_positions_angstrom": [[-7.187, 4.366, -15.183], [-5.3, 1.683, -15.137], [-0.451, 1.577, -14.426], [-4.322, 4.471, -14.315], [-1.338, 4.372, -12.91], [-6.458, 3.007, -12.846], [-3.474, 1.778, -12.816], [-0.979, 1.626, -12.054], [-6.171, 0.287, -11.813], [-3.693, 4.464, -11.84], [-5.077, 2.74, -10.855], [-0.727, 5.391, -10.281], [-7.559, 2.814, -9.989], [-2.442, 1.545, -9.839], [-4.12, 5.335, -9.638], [-6.353, 0.554, -9.015], [-5.762, 2.642, -7.698], [-1.869, 2.778, -7.815], [-7.475, 4.267, -7.682], [-3.847, 4.03, -7.702], [-5.775, 1.348, -5.744], [-1.929, 1.407, -5.839], [-3.841, -0.005, -5.794], [-0.026, 0.035, -5.713], [-3.846, 4.08, -3.846], [0.0, 4.08, -3.846], [-1.923, 2.72, -3.846], [-5.77, 2.72, -3.846], [-1.923, 1.36, -1.923], [-5.77, 1.36, -1.923], [0.0, 0.0, -1.923], [-3.846, 0.0, -1.923], [0.0, 4.08, 0.0], [-3.846, 4.08, 0.0], [-5.77, 2.72, 0.0], [-1.923, 2.72, 0.0], [-5.77, 1.36, 1.923], [-1.923, 1.36, 1.923], [-3.846, 0.0, 1.923], [0.0, 0.0, 1.923], [-3.846, 4.08, 3.846], [0.0, 4.08, 3.846], [-1.923, 2.72, 3.846], [-5.77, 2.72, 3.846], [-1.94, 1.34, 5.757], [-5.756, 1.385, 5.801], [0.015, 0.027, 5.739], [-3.862, -0.002, 5.766], [-7.708, 4.074, 7.598], [-1.915, 2.711, 7.647], [-3.892, 4.165, 7.74], [-5.814, 2.679, 7.774], [-1.246, 1.68, 9.662], [-0.146, 5.052, 9.697], [-4.07, 0.151, 9.833], [-6.215, 1.417, 9.832], [-3.738, 2.87, 10.064], [-0.06, 3.093, 11.614], [-5.004, 4.494, 11.868], [-2.206, 0.27, 11.84], [-7.267, 0.236, 12.449], [-2.553, 2.981, 12.711], [-5.025, 1.732, 12.754], [-6.363, 3.811, 13.87], [-3.926, 4.512, 14.29], [-0.175, 1.702, 14.375], [-1.064, 4.417, 14.884], [-3.054, 1.696, 15.165], [-5.85, 2.959, 16.318], [-5.884, 0.257, 16.081], [-2.93, 4.398, 17.144], [-1.104, 1.654, 17.169], [-3.926, 1.652, 18.141], [-0.134, 4.356, 18.095], [-4.924, 4.391, 19.063], [-6.813, 1.618, 19.047], [-2.045, 3.007, 20.17], [-2.068, 0.28, 20.172]]}}], "notes_on_the_results": {"notes": ["in its cell the two crystals have mixed, so the interface isn't abrupt: the barrier there is that of the mixed layer found, and not of the contact's own crystal and face, and the interface energy includes the heat of that reaction, as far as this thin cell and short search let it go", "the search could add or remove atoms at the chemical potentials given, as if from a reservoir, and the interface energy includes what that gained; had the two crystals been their only source, with pure elements left over, the same cells would give −0.66 J/m², or less if those elements reacted in turn"]}, "run_times": ["structure search with the learned potential PET-MAD, 3 runs (78 to 173 atoms): 636 to 780 s each on 16 vCPUs (AMD EPYC).", "r²SCAN relaxation in our DFT code (78 atoms): 62 s on 16 vCPUs (AMD EPYC).", "r²SCAN single point in our DFT code (78 atoms): 133 s on 16 vCPUs (AMD EPYC)."]}